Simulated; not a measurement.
{"formula": "BaZnGe", "space_group": "P6_3/mmc", "property": "pair of antisites", "of": {"defect": "Ge and Zn on each other's sites", "charge": 0}, "method": {"name": "r²SCAN supercell, relaxed in a fixed cell", "program": "dft", "known_error": "It wasn't checked against measurement; in our tests larger cells changed it by up to 0.52 eV, and may change it by more where the two atoms aren't neighbours or leave their sites."}, "notes": ["Two nearby atoms of unlike elements, from among Ba, Ge and Zn, were exchanged in a supercell of 54 atoms that repeats every 9.8 Å, and all atoms were relaxed in the fixed cell."], "structure": {"cell": {"a": 4.424, "c": 9.782}, "sites": [["Ba", "2a", 0, 0, 0], ["Zn", "2c", "1/3", "2/3", 0.25], ["Ge", "2d", "1/3", "2/3", 0.75]], "relaxed_in": "r²SCAN", "starting_structure": "a measured one from the Crystallography Open Database"}, "values": {"energy_to_exchange_two_nearby_atoms_eV": 0.8}, "ground_state": {"method": "r²SCAN", "program": "dft", "energy_above_hull_meV_per_atom": 0, "magnetic_order": "none"}, "notes_on_the_results": {"notes": ["The cheapest pair that stays exchanged is Ge–Zn (2.55 Å), whose exchange takes 0.80 eV.", "The mean distance to the atoms that were nearest to each site goes from 2.55 to 2.56 Å with Zn on Ge's site (2 Zn and 1 Ge) and from 2.55 to 2.58 Å with Ge on Zn's site (1 Zn and 2 Ge).", "A learned potential (PET-OMat) gave DFT its first guesses, and found no other low minimum by pushing the atoms around this pair, leaving aside any in which it goes back. Also relaxed: Ba–Zn (5.66 Å) from its first guess, 3.56 eV higher; Ba–Zn (5.66 Å) from a pushed guess, 3.72 eV higher; Ba–Ge (5.66 Å), 4.38 eV higher. Part of that comparison is only on the relaxation's coarser k-points. Ba–Zn (3.54 Å) and Ba–Ge (3.54 Å) don't count, since on relaxing one of the two atoms goes back to its own site."]}, "run_times": {"this_property": ["The learned potential PET-OMat, relaxations of a supercell with an antisite pair, 2 runs (54 atoms): 35 s (3 defect positions) and 39 s (2 defect positions) on 16 vCPUs (AMD EPYC).", "r²SCAN relaxation in a fixed cell, 8 runs (54 atoms, 12 k-points): from 40 s (4 steps) to 3.3 min (27 steps) on 16 vCPUs (AMD EPYC), summing to 12 min.", "r²SCAN single point, 2 runs (6 atoms): 6 s (108 k-points) and 20 s (1,350 k-points) on 4 vCPUs (AMD EPYC).", "r²SCAN single point, 3 runs (54 atoms, 150 k-points): 3.1 to 6.4 min each on 16 vCPUs (AMD EPYC), summing to 13 min.", "Together these used 7.1 vCPU-hours.", "Its runs, timed or not, include those on the perfect crystal."]}}